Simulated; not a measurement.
{"formula": "VMn3Ru4", "space_group": "Pmmm", "property": "plasma frequency and Fermi velocity", "method": {"name": "r²SCAN", "program": "The DFT code and BoltzTraP2 26.3.1", "known_error": "In our tests on 28 metals, its plasma frequencies missed the measured ones by 13% in the median and were mostly too high, most of all in the magnets Fe and FeSn, at 1.7 and 2.6 times the measured."}, "notes": ["BoltzTraP2 interpolated the bands from 322 irreducible k-points. The sums over the Fermi surface are at 300 K, without spin–orbit coupling. The plasma frequency is Drude's, unscreened. All electrons are taken to have one mean free path λ, which isn't calculated. Correlations that make electrons heavier are left out.", "These are the figures of the magnetic order that is given, and can change much with that order.", "The remaining notes are on the crystal's structure and ground state.", "r²SCAN can give a metal moments that are too large, or that the real one lacks, and can choose the wrong order.", "r²SCAN's large moments on Mn made several metals' volumes over 5% too large in our tests."], "values": {"plasma_frequency_eV": 4.37, "rms_fermi_velocity_1e5_m_per_s": 4.39, "resistivity_times_mean_free_path_1e-16_ohm_m2": 12.4, "lowest_plasma_frequency_eV": 4.02, "highest_plasma_frequency_eV": 4.71, "resistivity_times_mean_free_path_along_best_axis_1e-16_ohm_m2": 10.5, "resistivity_times_mean_free_path_along_worst_axis_1e-16_ohm_m2": 14.7, "spin_polarisation_of_current_percent": 26}, "structure": {"cell": {"a": 3.014, "b": 4.228, "c": 8.446}, "sites": [["V", "1a", 0, 0, 0], ["Mn", "1c", 0, 0, 0.5], ["Mn", "2r", 0, 0.5, 0.2524], ["Ru", "1f", 0.5, 0.5, 0], ["Ru", "1h", 0.5, 0.5, 0.5], ["Ru", "2s", 0.5, 0, 0.2411]], "relaxed_in": "r²SCAN", "starting_structure": "a calculated one from the Alexandria database"}, "ground_state": {"method": "r²SCAN", "program": "dft", "energy_above_hull_meV_per_atom": 0, "magnetic_order": "ferromagnetic"}, "notes_on_the_results": {"notes": ["The plasma frequency is 4.71 eV along a, 4.35 along b and 4.02 along c, with a root mean square of 4.37.", "The resistivity times λ is 10.5 × 10⁻¹⁶ Ω m² along a, 12.9 along b and 14.7 along c, with a harmonic mean of 12.4.", "The mean plasma frequency is 3.46 eV for the majority spin and 2.66 eV for the minority spin, which add in squares. In these sums the two spins have 0.42 and 0.09 states per eV and atom, with root-mean-square velocities of 3.86 and 6.22 × 10⁵ m/s. With one relaxation time, the current's spin polarisation is 26%, in favour of the majority spin."]}, "run_times": {"this_property": ["r²SCAN single point with band energies, 3 runs (8 atoms, 768 k-points, spin-polarised): from 19 s (bands at 130 k-points) to 31 s (bands at 320 k-points) on 16 vCPUs (AMD EPYC), summing to 73 s.", "BoltzTraP2, band interpolation and Boltzmann transport, 2 runs (8 atoms, 21 bands): 19 s (130 irreducible k-points) and 22 s (322 irreducible k-points) on 4 vCPUs (AMD EPYC).", "Together these used 22 vCPU-minutes."]}}